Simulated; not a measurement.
{"formula": "VPt3", "space_group": "I4/mmm", "property": "magnetic ground state among collinear orders", "method": {"name": "r²SCAN", "program": "dft", "known_error": "On metals of V to Ni other than oxides and halides in our tests, it told rightly whether a magnet has a net moment or is an antiferromagnet in 82 of 96, made strong magnets' net moments 14% too large on average, and gave moments to 13 of 22 that have no magnetic order."}, "notes": ["The moments are spins alone, and a site's is that within a sphere whose radius is about 0.4 of its atom's shortest bond.", "A label such as Pt1 counts that element's sites, in the structure's order.", "The values with spin–orbit coupling rest on a further run, with no atom moved and the spins started along c. All the others leave it out.", "r²SCAN can give a metal moments that are too large, or that the real one lacks, and can choose the wrong order."], "caution": "Some of these results are doubtful; see the notes after them.", "values": {"magnetic_order": "antiferromagnetic", "kind_of_order_is_decided_in_this_method": true, "net_moment_μB_per_formula_unit": 0.0, "site_moments_μB": {"V": [1.36, -1.36], "Pt1": [0.1, -0.1]}, "with_spin_orbit": {"sizes_of_spin_moments_μB": {"V": 1.36}}, "without_it_on_the_same_k_points": {"sizes_of_spin_moments_μB": {"V": 1.37}}, "list_of_orders": [{"order": "the ground state's order (spins opposed in all of the V–V pairs at 3.86 Å and half at 4.80 Å)", "energy_meV_per_magnetic_atom": -24}, {"order": "parallel spins", "energy_meV_per_magnetic_atom": 0}, {"order": "spins opposed in none of the V–V pairs at 3.86 Å and all at 4.80 Å", "energy_meV_per_magnetic_atom": 0.4}, {"order": "spins opposed in half of the V–V pairs at 3.86 Å and half at 4.80 Å", "energy_meV_per_magnetic_atom": 65}]}, "measured": ["The measured magnetic order is ferromagnetic, at 4.2 K, by magnetisation measurements (Jesser et al., Journal de Physique, 1981).", "A real order can be non-collinear, or repeat over a longer distance than any of the few arrangements that are calculated.", "Measured: saturation moment per atom 0.025 μB (4.2 K, high-field magnetization to 150 kOe)."], "structure": {"cell": {"a": 3.861, "c": 7.904}, "sites": [["V", "2a", 0, 0, 0], ["Pt", "2b", 0, 0, 0.5], ["Pt", "4d", 0, 0.5, 0.25]], "relaxed_in": "r²SCAN", "starting_structure": "a measured one from the Crystallography Open Database"}, "ground_state": {"method": "r²SCAN", "program": "dft", "energy_above_hull_meV_per_atom": 0}, "notes_on_the_results": {"notes": ["By their coarse meshes of k-points, the list's energies can be several meV off.", "Spins are opposed in all of the V–V pairs at 3.86 Å and in half at 4.80 Å. The spins form alternating (110) layers, 2.7 Å apart.", "This is the lowest state found from five collinear starts. The list's distances and energies, per V, are from rougher runs with fewer k-points, on the structure relaxed from parallel spins. With the full k-points, and relaxed only where that promised a gain, this state lies 21 meV per V below parallel spins. The list leaves out the state without moments, which lies at +104."]}}